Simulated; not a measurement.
{"formula": "La2Rh4CuGa3", "space_group": "P-4m2", "property": "orbital make-up of the electronic states", "method": {"name": "r²SCAN, with Löwdin's projections of the states", "program": "our DFT code", "known_error": "In our tests on 61 crystals, our DFT code and VASP agreed within 0.05 eV on a centre and 1 point on a share nine times in ten, but another choice of orbitals often changes a share by 10 to 60% of itself, and typically moves a centre by 0.1 eV, or by 0.3 for an early metal's d and 0.7 for a metal's p."}, "notes": ["Our DFT code projects the states on free atoms' orbitals, made orthogonal by Löwdin's method, and our own script averages over energy, so counts and shares are approximate.", "A shell's centre is the mean energy of the middle 80% of its filled states, over all its element's atoms, and its marks are the means around their 10% and 90% points. Its count includes its share of the bonds, so a formally empty shell has one too.", "Energies are from the Fermi level, and states are counted down to −12 eV, or −17 for La 5d, Ga 4s and Ga 4p. A shell may have gaps between its marks, so its centre is a mean and needn't be a level. Weight in a distant band can pull a mark far out, and the centre too.", "Densities of states are of both spins, and are converged to about 5%, except beside narrow peaks and in dips. Those at the Fermi level are averaged over about 0.1 eV, so beside a steep edge they take in its tail.", "The rest of the states lies in shells that aren't named, such as most elements' outer s, or in no orbital, as between the atoms. Most metals' empty p shells aren't projected on, so their neighbours' counts and shares take in part of that weight.", "The d shell of La is wide enough to take in part of the neighbours' states, so its weight in the filled states and at the Fermi level can be too high.", "The f shell of La is empty in the free atom, so its count is mixed in from other states, and its weight in the filled states and at the Fermi level depends much on the projection."], "values": {"filled_shells": {"La 5d": {"electrons_per_atom": 1.9, "centre_eV": -2.66, "lower_mark_eV": -6.3, "upper_mark_eV": -0.5}, "La 4f": {"electrons_per_atom": 0.2, "centre_eV": -1.78, "lower_mark_eV": -4.1, "upper_mark_eV": -0.3}, "Rh 4d": {"electrons_per_atom": 8.4, "centre_eV": -2.32, "lower_mark_eV": -3.9, "upper_mark_eV": -1.0}, "Cu 3d": {"electrons_per_atom": 9.7, "centre_eV": -2.64, "lower_mark_eV": -3.6, "upper_mark_eV": -1.1}, "Ga 4s": {"electrons_per_atom": 1.2, "centre_eV": -6.82, "lower_mark_eV": -7.8, "upper_mark_eV": -2.8}, "Ga 4p": {"electrons_per_atom": 2.0, "centre_eV": -2.88, "lower_mark_eV": -4.9, "upper_mark_eV": -0.6}}, "states_at_the_fermi_level_per_eV_per_atom": 0.46, "mean_states_per_eV_per_atom_in_ranges_from_the_fermi_level": {"−1.5 to 0 eV": 0.92, "−0.3 to 0 eV": 0.5, "0 to 0.3 eV": 0.41, "0 to 1.5 eV": 0.59}, "shares_at_the_fermi_level_percent": {"Ga 4p": 30, "Rh 4d": 29, "La 5d": 23, "Ga 4s": 4, "La 4f": 3, "Cu 3d": 2, "the rest": 9}, "states_at_the_fermi_level_per_eV_per_atom_of_its_element": {"La 5d": 0.52, "La 4f": 0.063, "Rh 4d": 0.34, "Cu 3d": 0.11, "Ga 4s": 0.058, "Ga 4p": 0.47}}, "structure": {"cell": {"a": 4.279, "c": 10.112}, "sites": [["La", "2g", 0, 0.5, 0.2473], ["Rh", "1a", 0, 0, 0], ["Rh", "1b", 0.5, 0.5, 0], ["Rh", "2g", 0, 0.5, 0.6316], ["Cu", "1c", 0.5, 0.5, 0.5], ["Ga", "1d", 0, 0, 0.5], ["Ga", "2g", 0, 0.5, 0.8775]], "relaxed_in": "r²SCAN", "starting_structure": "a calculated one from the Alexandria database"}, "ground_state": {"method": "r²SCAN", "program": "our DFT code", "energy_above_hull_meV_per_atom": 41, "magnetic_order": "none"}, "notes_on_the_results": {"notes": ["Within 1.5 eV of the Fermi level the density of states, per eV and atom and averaged over about 0.1 eV, is highest (2.03) at −1.40 eV. Within 1.5 eV of the Fermi level it is lowest (0.40) at +0.20 eV."]}, "run_times": {"this_property": ["Our DFT code, r²SCAN single point with density of states (10 atoms, 256 k-points, 1,575-point k-mesh for the density of states): 34 s on 16 vCPUs (AMD EPYC)."]}}